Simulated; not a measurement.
{"formula": "Ca2Au17", "space_group": "R-3m", "property": "relaxed structure and formation energy", "method": {"name": "r²SCAN", "program": "dft", "known_error": "On alloys and other crystals with few anions or none in our tests, it missed measured formation enthalpies by 0.05 eV per atom and volumes by 1.5% on average. Its competing phases and elements may have used any of our builds. Put on one zero, their energies agreed within 0.13 meV per atom in nine of ten, but about one magnetic run in fifty ended in another state."}, "notes": ["A learned potential took the relaxation's first steps, and DFT finished it. No distortion of lower symmetry was looked for, except any that an order of spins or orbitals brings, so the crystal may be unstable against one.", "The values with spin–orbit coupling rest on a further run, with no atom moved. All the others leave it out.", "The hull is built from a list of measured and predicted phases of these elements, in the same method. Most of those were relaxed by a learned potential and then loosely by DFT, which in a few left the potential's cell as it was.", "In our tests the cohesive energies of 22 transition metals missed by 0.4 eV per atom on average, and a compound carries its elements' errors in proportion.", "The states at the Fermi level are averaged over about 0.1 eV.", "A label such as Au1 counts that element's sites, in the structure's order.", "The formation energy is relative to fcc Ca and fcc Au.", "Our list of phases has no other structure of this formula, so none was compared."], "values": {"formation_energy_eV_per_atom": -0.264, "energy_above_hull_meV_per_atom": 22, "cohesive_energy_eV_per_atom": 3.55, "band_gap_eV": 0.0, "states_at_fermi_level_per_eV_per_atom": 0.23, "unenhanced_sommerfeld_coefficient_mJ_per_K2_per_mol_of_atoms": 0.55, "density_g_per_cm3": 15.29, "volume_Å3_per_atom": 19.6, "magnetic_order": "none", "formation_energy_with_spin_orbit_eV_per_atom": -0.266, "band_gap_with_spin_orbit_eV": 0.0, "states_at_fermi_level_with_spin_orbit_per_eV_per_atom": 0.25, "dimensions_of_bonding": 3, "is_polar": false, "nearest_neighbours_Å": {"Au–Au": 2.75, "Ca–Au": 3.29}, "neighbours": {"Ca": "19 Au at 3.29 to 3.67 Å", "Au1": "13 Au at 2.88 to 3.36 Å and 1 Ca at 3.29 Å", "Au2": "10 Au (4 at 2.78, 4 at 2.80 and 2 at 2.91 Å) and 2 Ca at 3.67 Å [icosahedron]", "Au3": "10 Au at 2.78 to 3.36 Å and 2 Ca at 3.30 Å", "Au4": "9 Au at 2.75 to 3.00 Å and 3 Ca (1 at 3.46, 1 at 3.61 and 1 at 3.63 Å) [distorted icosahedron]"}, "lowest_mixture_of_other_formulas": [{"formula": "CaAu6", "space_group": "C2/c", "share_of_atoms": 0.737, "formation_energy_eV_per_atom": -0.388, "structure_is_from": "OQMD"}, {"formula": "Au", "share_of_atoms": 0.263}], "energy_above_that_mixture_meV_per_atom": 22}, "structure": {"cell": {"a": 9.614, "c": 13.96}, "sites": [["Ca", "6c", 0, 0, 0.3385], ["Au", "6c", 0, 0, 0.1031], ["Au", "9d", 0.5, 0, 0.5], ["Au", "18f", 0.3153, 0, 0], ["Au", "18h", 0.1642, 0.8358, 0.4904]], "relaxed_in": "r²SCAN", "before_relaxation": {"source": "a calculated one from the Alexandria database", "space_group": "R-3m", "cell": {"a": 9.654, "c": 14.268}, "sites": [["Ca", "6c", 0, 0, 0.3354], ["Au", "6c", 0, 0, 0.1008], ["Au", "9d", 0.5, 0, 0.5], ["Au", "18f", 0.3117, 0, 0], ["Au", "18h", 0.1642, 0.8358, 0.4878]]}}, "notes_on_the_results": {"notes": ["The relaxed crystal is itself among the listed phases, one from Alexandria.", "No lower state came from starting with parallel spins."]}, "run_times": {"relaxation_and_ground_state": ["The learned potential PET-MAD, first guess at the structure, which DFT may not use (19 atoms): 11 s on 4 vCPUs (Intel Xeon).", "r²SCAN single point, 3 runs (19 atoms): from 23 s (108 k-points, light settings) to 35 s (32 k-points, spin-polarised) on 4 vCPUs (Intel Xeon), summing to 91 s.", "r²SCAN single point, 2 runs (19 atoms): 16 s (108 k-points, spin-polarised, light settings) and 21 s (256 k-points) on 16 vCPUs (Intel Xeon).", "r²SCAN relaxation (19 atoms, 108 k-points, 5 steps): 32 s on 4 vCPUs (Intel Xeon 6975P-C).", "r²SCAN relaxation (19 atoms, 256 k-points, 6 steps): 4 s on one H100 GPU.", "r²SCAN single point with band energies (19 atoms, 112 k-points, bands at 101 k-points): 21 s on 16 vCPUs (AMD EPYC).", "r²SCAN single point with density of states (19 atoms, 54 k-points, 432-point k-mesh for the density of states): 33 s on 4 vCPUs (AMD EPYC 9R45).", "r²SCAN+SOC single point with density of states (19 atoms, 54 k-points, 432-point k-mesh for the density of states): 63 s on 16 vCPUs (AMD EPYC).", "Together these used 43 vCPU-minutes and 4 s of an H100."]}}